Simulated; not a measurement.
{"formula": "HfVGe", "space_group": "I4/mmm", "property": "orbital make-up of the electronic states", "method": {"name": "r²SCAN, with Löwdin's projections of the states", "program": "our DFT code", "known_error": "In our tests on 61 crystals, our DFT code and VASP agreed within 0.05 eV on a centre and 1 point on a share nine times in ten, but another choice of orbitals often changes a share by 10 to 60% of itself, and typically moves a centre by 0.1 eV, or by 0.3 for an early metal's d and 0.7 for a metal's p."}, "notes": ["Our DFT code projects the states on free atoms' orbitals, made orthogonal by Löwdin's method, and our own script averages over energy, so counts and shares are approximate.", "A shell's centre is the mean energy of the middle 80% of its filled states, over all its element's atoms, and its marks are the means around their 10% and 90% points. Its count includes its share of the bonds, so a formally empty shell has one too.", "Energies are from the Fermi level, and states are counted down to −17 eV. A shell may have gaps between its marks, so its centre is a mean and needn't be a level. Weight in a distant band can pull a mark far out, and the centre too.", "Densities of states are of both spins, and are converged to about 5%, except beside narrow peaks and in dips. Those at the Fermi level are averaged over about 0.1 eV, so beside a steep edge they take in its tail.", "The rest of the states lies in shells that aren't named, such as most elements' outer s, or in no orbital, as between the atoms. Most metals' empty p shells aren't projected on, so their neighbours' counts and shares take in part of that weight.", "These states are calculated without spin–orbit coupling, which would split Hf 5d."], "caution": "The crystal's structure or ground state is in some doubt; see the notes after the results.", "structure": {"cell": {"a": 3.724, "c": 14.387}, "sites": [["Hf", "4e", 0, 0, 0.1769], ["V", "4c", 0, 0.5, 0], ["Ge", "4e", 0, 0, 0.3709]], "relaxed_in": "r²SCAN", "starting_structure": "a calculated one from the Materials Project"}, "values": {"filled_shells": {"Hf 5d": {"electrons_per_atom": 3.2, "centre_eV": -2.14, "lower_mark_eV": -6.6, "upper_mark_eV": -0.5}, "V 3d": {"electrons_per_atom": 3.9, "centre_eV": -1.57, "lower_mark_eV": -3.7, "upper_mark_eV": -0.5}, "Ge 4s": {"electrons_per_atom": 1.3, "centre_eV": -9.38, "lower_mark_eV": -10.4, "upper_mark_eV": -6.7}, "Ge 4p": {"electrons_per_atom": 3.2, "centre_eV": -3.24, "lower_mark_eV": -5.2, "upper_mark_eV": -1.5}}, "states_at_the_fermi_level_per_eV_per_atom": 0.33, "mean_states_per_eV_per_atom_in_ranges_from_the_fermi_level": {"−1.5 to 0 eV": 0.89, "−0.3 to 0 eV": 0.44, "0 to 0.3 eV": 0.35, "0 to 1.5 eV": 0.55}, "shares_at_the_fermi_level_percent": {"V 3d": 52, "Hf 5d": 35, "Ge 4p": 8, "the rest": 4}, "states_at_the_fermi_level_per_eV_per_atom_of_its_element": {"Hf 5d": 0.34, "V 3d": 0.51, "Ge 4s": 0.003, "Ge 4p": 0.08}}, "ground_state": {"method": "r²SCAN", "program": "our DFT code", "energy_above_hull_meV_per_atom": 0, "magnetic_order": "antiferromagnetic"}, "notes_on_the_results": {"notes": ["Within 1.5 eV of the Fermi level the density of states, per eV and atom and averaged over about 0.1 eV, is highest (1.43) at −1.05 eV. It stays above half of that from −1.38 to −0.28 eV. Within 1.5 eV of the Fermi level it is lowest (0.30) at +0.55 eV.", "The remaining notes are on the crystal's structure and ground state.", "Only some starts reach its moments, and DFT often gives such a metal moments that the real one lacks, so this one's may not be real."]}, "run_times": {"this_property": ["Our DFT code, r²SCAN single point with density of states (12 atoms, 300 k-points, 1,620-point k-mesh for the density of states, spin-polarised): 35 s on 16 vCPUs (AMD EPYC)."]}}